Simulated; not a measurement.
{"formula": "RbAgPuTe3", "space_group": "Cmcm", "property": "magnetic ground state among collinear orders", "method": {"name": "r²SCAN+rVV10", "program": "dft", "known_error": "On compounds of Ce, Yb and the actinides in our tests, it told rightly whether a magnet has a net moment or is an antiferromagnet in 29 of 41, and gave moments to 30 of 43 that have no magnetic order."}, "notes": ["The moments are spins alone, and a site's is that within a sphere whose radius is about 0.4 of its atom's shortest bond.", "A label such as Te1 counts that element's sites, in the structure's order.", "The values with spin–orbit coupling rest on a further run, with no atom moved and the spins started along c. All the others leave it out. A small change in an actinide's spin doesn't show that the coupling matters little.", "A partly filled 5f shell has several states in r²SCAN, and a calculation can end in one that is up to 0.1 eV per atom above the lowest, with another gap and another ranking of the magnetic orders.", "The moments on plutonium are the spins alone, without the orbital moment, which opposes the spin and is usually as large or larger. The real moments on plutonium, and their order, may be quite different, or they may vanish. With five 5f electrons plutonium's real moment is about 1 μB at most, and with six it is zero, so a larger spin here doesn't mean a larger real moment.", "The ground state's band edges weren't searched for again with spin–orbit coupling, so its gap with that may be too wide. The ground state's two gaps alone don't show whether spin–orbit coupling has inverted the bands."], "caution": "Some of these results are doubtful; see the notes after them.", "structure": {"cell": {"a": 4.5, "b": 15.669, "c": 11.501}, "sites": [["Rb", "4c", 0, 0.2481, 0.25], ["Ag", "4c", 0, 0.5386, 0.25], ["Pu", "4a", 0, 0, 0], ["Te", "4c", 0, 0.9312, 0.25], ["Te", "8f", 0, 0.37, 0.5449]], "relaxed_in": "r²SCAN+rVV10", "starting_structure": "a calculated one from the Open Quantum Materials Database"}, "values": {"magnetic_order": "antiferromagnetic", "kind_of_order_is_decided_in_this_method": true, "net_moment_μB_per_formula_unit": 0.0, "site_moments_μB": {"Ag": [0.06, -0.06], "Pu": [4.58, -4.58], "Te1": [0.14, -0.14], "Te2": [0.13, -0.13]}, "with_spin_orbit": {"sizes_of_spin_moments_μB": {"Pu": 4.36}}, "without_it_on_the_same_k_points": {"sizes_of_spin_moments_μB": {"Pu": 4.58}}, "list_of_orders": [{"order": "the ground state's order (spins opposed in none of the Pu–Pu pairs at 4.50 Å, none at 5.75 Å and all at 8.15 Å)", "energy_meV_per_magnetic_atom": -4.7}, {"order": "spins opposed in none of the Pu–Pu pairs at 4.50 Å, half at 5.75 Å and all at 8.15 Å", "energy_meV_per_magnetic_atom": -1.2}, {"order": "parallel spins", "energy_meV_per_magnetic_atom": 0}, {"order": "spins opposed in none of the Pu–Pu pairs at 4.50 Å, half at 5.75 Å and none at 8.15 Å", "energy_meV_per_magnetic_atom": 2.7}, {"order": "spins opposed in all of the Pu–Pu pairs at 4.50 Å, none at 5.75 Å and half at 8.15 Å", "energy_meV_per_magnetic_atom": 2.8}]}, "ground_state": {"method": "r²SCAN+rVV10", "program": "dft", "energy_above_hull_meV_per_atom": 10}, "notes_on_the_results": {"notes": ["By their coarse meshes of k-points, the list's energies can be several meV off.", "Spins are parallel out to 7.30 Å, and opposed in all of the Pu–Pu pairs at 8.15 Å and in none at 9.00 Å. The spins form alternating (010) layers, 7.8 Å apart.", "This is the lowest state found from nine collinear starts. The list's distances and energies, per Pu, are from rougher runs with fewer k-points, on the structure relaxed from parallel spins. With the full k-points, and relaxed only where that promised a gain, this state lies 4.8 meV per Pu below parallel spins. Relaxing this order promised next to no gain, so its structure is the one to which the parallel start relaxed. The list leaves out further states, from +3.8 up.", "In r²SCAN+rVV10, a gap as narrow as this crystal's is often half the real one, or less."]}}